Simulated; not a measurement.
{"formula": "Rh2ZrGa", "space_group": "I4/mmm", "property": "Bader charges", "method": {"name": "r²SCAN, with Bader's analysis of the density", "program": "our DFT code", "known_error": "In our tests on over 100 crystals, our DFT code's and VASP's mean charges of an element differed by 0.01 e in the median, and by about 0.3 e at most, in perchlorates, where our DFT code's match a calculation with all the electrons."}, "notes": ["A Bader charge is not an oxidation state: in a salt it's usually smaller, and in an alloy it also counts how the atoms share the space.", "Our own script averages the atoms' charges, and gives any maximum of the density on a bond between two like atoms of a non-metal or metalloid to those atoms.", "Electrons between the atoms, as in an electride, count as an atom's unless the density has a maximum there."], "structure": {"cell": {"a": 4.222, "c": 6.96}, "sites": [["Rh", "4d", 0, 0.5, 0.25], ["Zr", "2a", 0, 0, 0], ["Ga", "2b", 0, 0, 0.5]], "relaxed_in": "r²SCAN", "starting_structure": "a calculated one from the Open Quantum Materials Database"}, "values": {"mean_charges_e": {"Rh": -0.96, "Zr": 1.7, "Ga": 0.23}, "mean_basin_volumes_Å3": {"Rh": 18.3, "Zr": 12.2, "Ga": 13.3}}, "ground_state": {"method": "r²SCAN", "program": "our DFT code", "energy_above_hull_meV_per_atom": 0, "magnetic_order": "none"}, "run_times": {"this_property": ["Our DFT code, r²SCAN single point with Bader charges (4 atoms, 3,456 k-points): 16 s on 4 vCPUs (AMD EPYC)."]}}